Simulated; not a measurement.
{"material": "amorphous Si₀.₇Zr₀.₃O₂ on monolayer WS₂", "family": "amorphous insulators on monolayer channels", "design": {"channel": "WS2", "host": "Si", "guest": "Zr", "share": 0.3, "nitrogen": 0}, "what": "one cell of amorphous Si₀.₇Zr₀.₃O₂", "formula": "Zr11O74Si26", "method": "Quenched from the melt with the learned potential PET-MAD, which also gave the vibrations, and relaxed with its cell in r²SCAN (our DFT code). The gap with vibrations is from one snapshot, so its difference from the gap at rest is noisy. A gap is at Γ. It passes over one filled level for every 20 anions, and up to as many empty ones that are spread over fewer than ten atoms. The optical permittivity is from r²SCAN in VASP.", "check_against_measurements": {"summary": "This method failed its check, against 20 barriers for holes by photoemission on MoS₂ and WS₂ of one or more layers. A change of insulator was 1.31 eV off (root mean square), where 0.5 was allowed and predicting no change gives 1.28. The values were 1.0 eV off, and the worst, one each of TiO₂ and ZnO, 2.5 eV. Three changes of channel on silica were 0.95 eV off, against 0.57. Six conduction edges by internal photoemission were from 0.4 eV too low to 1.4 eV too high. These figures are from before hydrogen was tethered to the anions in the melt. The channel's gap, which the barrier for electrons subtracts, is unchecked, as are the density, the permittivity and the bonds.", "properties": {}}, "caveats": ["By our own rule, a cell is partly crystallised if its cations' strongest Bragg peak is over half a perfect crystal's. Glassy ones have 0.15 to 0.4 of it, and some lie between.", "The hybrid's gaps of these glasses can miss those of real films by about 2 eV either way. Silica's is 9.9 eV against a measured 8.9 (Afanas'ev and Stesmans, 2000)."], "quench_ps": 13.8, "partly_crystallised": false, "density_g_cm3": 2.992, "optical_permittivity_zz": 2.663, "gap_ev": {"r2scan": 5.127, "hse06": 6.327, "dielectric_dependent_pbe0": 8.408, "dielectric_dependent_pbe0_with_vibrations": 8.42}, "cations": {"Si": {"anions_around": 4.0, "median_bond_angstrom": 1.625}, "Zr": {"anions_around": 5.545, "median_bond_angstrom": 2.08}}, "largest_force_left_ev_angstrom": 0.044, "structure_from_learned_potential": {"lattice_angstrom": [[11.749, 0.0, 0.0], [0.0, 11.749, 0.0], [0.0, 0.0, 11.749]], "sites_fractional": [["Si", 0.1396, 0.3535, 0.2882], ["O", 0.8676, 0.818, 0.7228], ["Zr", 0.2725, 0.6887, 0.1352], ["O", 0.7409, 0.0756, 0.7099], ["O", 0.085, 0.2947, 0.1759], ["Si", 0.4833, 0.889, 0.6997], ["Si", 0.7429, 0.3397, 0.212], ["O", 0.039, 0.1868, 0.9943], ["O", 0.6695, 0.2451, 0.2786], ["O", 0.8953, 0.8911, 0.3138], ["O", 0.4334, 0.3363, 0.6689], ["Si", 0.3811, 0.3589, 0.2682], ["Zr", 0.2509, 0.3188, 0.7238], ["O", 0.6751, 0.9055, 0.4869], ["O", 0.1304, 0.3969, 0.9824], ["O", 0.1369, 0.1805, 0.7474], ["O", 0.4584, 0.9686, 0.5875], ["O", 0.8679, 0.5674, 0.124], ["O", 0.4037, 0.3605, 0.4027], ["Si", 0.5085, 0.5685, 0.2324], ["O", 0.3, 0.8511, 0.1221], ["O", 0.34, 0.4043, 0.8571], ["Si", 0.2667, 0.9786, 0.0892], ["Si", 0.7104, 0.5393, 0.3795], ["O", 0.6588, 0.2651, 0.7942], ["O", 0.1177, 0.72, 0.0481], ["O", 0.852, 0.2777, 0.1592], ["O", 0.8962, 0.9699, 0.5243], ["O", 0.2148, 0.9736, 0.6647], ["O", 0.4798, 0.9022, 0.3754], ["Si", 0.8042, 0.9072, 0.212], ["Zr", 0.4969, 0.4072, 0.5295], ["O", 0.3571, 0.1856, 0.7965], ["O", 0.4799, 0.2312, 0.9951], ["O", 0.1028, 0.5979, 0.8651], ["Si", 0.0529, 0.7111, 0.9314], ["Si", 0.6074, 0.9559, 0.3799], ["O", 0.2568, 0.6246, 0.6679], ["Zr", 0.8125, 0.6379, 0.6346], ["O", 0.8155, 0.783, 0.1492], ["O", 0.6771, 0.3886, 0.1], ["O", 0.7294, 0.5404, 0.5166], ["Zr", 0.8864, 0.1506, 0.0578], ["Si", 0.6713, 0.2024, 0.4107], ["O", 0.4657, 0.4413, 0.1991], ["O", 0.9307, 0.4654, 0.9243], ["Si", 0.0067, 0.1431, 0.7105], ["Si", 0.0645, 0.4663, 0.8856], ["Si", 0.8511, 0.6689, 0.2166], ["Zr", 0.1628, 0.0835, 0.3457], ["O", 0.6779, 0.9311, 0.2628], ["Si", 0.9967, 0.8688, 0.7359], ["O", 0.6176, 0.8629, 0.7168], ["O", 0.7562, 0.6511, 0.314], ["Zr", 0.4952, 0.2888, 0.8389], ["Si", 0.7683, 0.1781, 0.798], ["Si", 0.1302, 0.2746, 0.0473], ["O", 0.385, 0.0521, 0.0876], ["Si", 0.3872, 0.9394, 0.4713], ["O", 0.9916, 0.1013, 0.3591], ["O", 0.7808, 0.1429, 0.9309], ["O", 0.1834, 0.034, 0.1868], ["O", 0.4229, 0.77, 0.6748], ["O", 0.3351, 0.5799, 0.0146], ["O", 0.5969, 0.5938, 0.1262], ["O", 0.0627, 0.8183, 0.8447], ["O", 0.9679, 0.6748, 0.2963], ["O", 0.5728, 0.5424, 0.357], ["O", 0.1704, 0.252, 0.3733], ["O", 0.6264, 0.3027, 0.4928], ["O", 0.0695, 0.8209, 0.6207], ["O", 0.0597, 0.4578, 0.3356], ["O", 0.0809, 0.6366, 0.4723], ["Zr", 0.2759, 0.0359, 0.811], ["O", 0.1115, 0.9305, 0.4475], ["O", 0.2131, 0.4041, 0.5826], ["Zr", 0.9695, 0.8221, 0.4397], ["O", 0.3082, 0.043, 0.4282], ["O", 0.9919, 0.007, 0.7465], ["O", 0.1822, 0.6403, 0.2688], ["O", 0.9495, 0.5637, 0.659], ["O", 0.8465, 0.0059, 0.1293], ["O", 0.429, 0.6033, 0.8104], ["O", 0.1025, 0.4151, 0.7631], ["O", 0.901, 0.2164, 0.7648], ["O", 0.2952, 0.8367, 0.5053], ["O", 0.5908, 0.0913, 0.4045], ["O", 0.8433, 0.7445, 0.5198], ["O", 0.4657, 0.5645, 0.5907], ["Si", 0.3945, 0.6386, 0.6811], ["Si", 0.1818, 0.8909, 0.5623], ["O", 0.2153, 0.9897, 0.9604], ["O", 0.2564, 0.412, 0.2436], ["O", 0.9956, 0.1583, 0.5738], ["O", 0.525, 0.4602, 0.946], ["Si", 0.3968, 0.5193, 0.9123], ["O", 0.9147, 0.6858, 0.9402], ["Si", 0.0783, 0.5952, 0.3397], ["Si", 0.9186, 0.1, 0.4731], ["Zr", 0.1235, 0.5408, 0.6202], ["Si", 0.8602, 0.5679, 0.9852], ["O", 0.4134, 0.6619, 0.2361], ["O", 0.7277, 0.5515, 0.949], ["O", 0.4204, 0.9507, 0.8056], ["O", 0.7694, 0.4351, 0.3098], ["Si", 0.6297, 0.4979, 0.0329], ["O", 0.2595, 0.2304, 0.0371], ["O", 0.3965, 0.2341, 0.213], ["Zr", 0.7511, 0.9285, 0.6331], ["Si", 0.3842, 0.1886, 0.0835], ["O", 0.7973, 0.1626, 0.4543]]}, "structure_after_r2scan": {"lattice_angstrom": [[11.556, 0.641, -0.018], [0.641, 11.95, -0.202], [-0.018, -0.202, 11.765]], "sites_fractional": [["Si", 0.1334, 0.3629, 0.2543], ["O", 0.8732, 0.8413, 0.7178], ["Zr", 0.2616, 0.6903, 0.1389], ["O", 0.7371, 0.075, 0.7194], ["O", 0.0727, 0.3457, 0.1312], ["Si", 0.5034, 0.8618, 0.6858], ["Si", 0.7515, 0.342, 0.2257], ["O", 0.0451, 0.1742, 0.996], ["O", 0.6654, 0.2694, 0.2917], ["O", 0.8963, 0.9023, 0.3125], ["O", 0.4218, 0.2839, 0.6829], ["Si", 0.3828, 0.3565, 0.2649], ["Zr", 0.2442, 0.3082, 0.7425], ["O", 0.6794, 0.9373, 0.468], ["O", 0.1409, 0.3528, 0.9187], ["O", 0.1387, 0.1748, 0.7446], ["O", 0.4708, 0.9455, 0.5803], ["O", 0.8738, 0.5746, 0.1269], ["O", 0.3804, 0.3591, 0.4003], ["Si", 0.5003, 0.5642, 0.2445], ["O", 0.3072, 0.8407, 0.1123], ["O", 0.3503, 0.4079, 0.8572], ["Si", 0.2775, 0.9707, 0.0869], ["Si", 0.7102, 0.5512, 0.3835], ["O", 0.6571, 0.271, 0.8038], ["O", 0.1068, 0.72, 0.0451], ["O", 0.8603, 0.2564, 0.1816], ["O", 0.899, 0.9797, 0.5263], ["O", 0.2285, 0.9641, 0.6616], ["O", 0.4834, 0.9243, 0.3593], ["Si", 0.8078, 0.9162, 0.2062], ["Zr", 0.4423, 0.3836, 0.5526], ["O", 0.3473, 0.1768, 0.827], ["O", 0.4882, 0.209, 0.0015], ["O", 0.1047, 0.5798, 0.8679], ["Si", 0.0457, 0.7018, 0.9272], ["Si", 0.603, 0.9852, 0.3637], ["O", 0.2511, 0.644, 0.6759], ["Zr", 0.8023, 0.6759, 0.6332], ["O", 0.8077, 0.7879, 0.1552], ["O", 0.6969, 0.3906, 0.1061], ["O", 0.7437, 0.57, 0.516], ["Zr", 0.8951, 0.1393, 0.0628], ["Si", 0.6558, 0.2187, 0.4171], ["O", 0.4709, 0.4367, 0.2134], ["O", 0.9331, 0.463, 0.9294], ["Si", 0.0106, 0.1373, 0.712], ["Si", 0.0557, 0.4569, 0.8649], ["Si", 0.8415, 0.6744, 0.2222], ["Zr", 0.1571, 0.0835, 0.3412], ["O", 0.6776, 0.9655, 0.2464], ["Si", 0.0054, 0.8705, 0.7333], ["O", 0.6458, 0.8236, 0.6816], ["O", 0.7403, 0.6565, 0.3092], ["Zr", 0.4924, 0.2766, 0.8519], ["Si", 0.7691, 0.1766, 0.8052], ["Si", 0.1301, 0.2683, 0.0266], ["O", 0.3932, 0.0389, 0.0979], ["Si", 0.3919, 0.9384, 0.4649], ["O", 0.9839, 0.1059, 0.3612], ["O", 0.7865, 0.1433, 0.937], ["O", 0.1836, 0.0262, 0.1837], ["O", 0.4427, 0.7483, 0.6713], ["O", 0.3271, 0.5675, 0.0295], ["O", 0.5817, 0.5888, 0.1353], ["O", 0.0613, 0.8009, 0.839], ["O", 0.9536, 0.679, 0.3096], ["O", 0.5715, 0.5513, 0.365], ["O", 0.1541, 0.2488, 0.3222], ["O", 0.5996, 0.3115, 0.508], ["O", 0.0817, 0.8256, 0.6148], ["O", 0.0568, 0.4649, 0.3245], ["O", 0.0852, 0.6305, 0.4752], ["Zr", 0.2929, 0.0251, 0.8082], ["O", 0.1139, 0.928, 0.4422], ["O", 0.2469, 0.4146, 0.6062], ["Zr", 0.9734, 0.8281, 0.4369], ["O", 0.2993, 0.0468, 0.4403], ["O", 0.0085, 0.0061, 0.7513], ["O", 0.1672, 0.6483, 0.2691], ["O", 0.9528, 0.6058, 0.6704], ["O", 0.8624, 0.9932, 0.1166], ["O", 0.4146, 0.6132, 0.8328], ["O", 0.0783, 0.4176, 0.7333], ["O", 0.8973, 0.2118, 0.7685], ["O", 0.311, 0.8356, 0.4909], ["O", 0.5736, 0.1185, 0.3951], ["O", 0.8401, 0.7737, 0.5165], ["O", 0.4585, 0.5327, 0.6234], ["Si", 0.3907, 0.6338, 0.6982], ["Si", 0.1911, 0.8894, 0.5553], ["O", 0.2335, 0.9846, 0.9551], ["O", 0.2552, 0.4086, 0.2232], ["O", 0.9952, 0.1549, 0.576], ["O", 0.5302, 0.4542, 0.9551], ["Si", 0.3979, 0.5177, 0.922], ["O", 0.9063, 0.6814, 0.9362], ["Si", 0.0741, 0.596, 0.341], ["Si", 0.913, 0.1056, 0.477], ["Zr", 0.1256, 0.5551, 0.6292], ["Si", 0.8571, 0.5724, 0.9896], ["O", 0.3939, 0.6572, 0.2513], ["O", 0.7227, 0.5556, 0.9616], ["O", 0.4488, 0.9349, 0.7953], ["O", 0.7801, 0.4406, 0.3181], ["Si", 0.6325, 0.4961, 0.0412], ["O", 0.2617, 0.2206, 0.0506], ["O", 0.4134, 0.2297, 0.2136], ["Zr", 0.7522, 0.9413, 0.6167], ["Si", 0.393, 0.1734, 0.0899], ["O", 0.7835, 0.1693, 0.4658]]}, "run_times": ["r²SCAN and HSE06 on the channel in our DFT code, 2 runs (3 to 12 atoms): 22 to 28 s each on 16 vCPUs (AMD EPYC, Intel Xeon).", "melt, quench and vibrations of the glass with PET-MAD, 6 runs (111 atoms): 1,100 to 2,789 s each on 4 vCPUs (AMD EPYC, Intel Xeon).", "r²SCAN relaxation of the glass in our DFT code, 6 runs (111 atoms): 137 to 367 s each on 16 vCPUs (AMD EPYC, Intel Xeon).", "levels of the glass in our DFT code, once with HSE06 and twice with dielectric-dependent PBE0, 6 runs (111 atoms): 236 to 490 s each on 16 vCPUs (AMD EPYC, Intel Xeon).", "melt and quench of the film with PET-MAD, 16 runs (132 atoms): 725 to 1,643 s each on 4 vCPUs (AMD EPYC, Intel Xeon).", "relaxation of the sheet on the film with PET-MAD and D3, 16 runs (168 atoms): 282 to 902 s each on 4 vCPUs (AMD EPYC, Intel Xeon).", "r²SCAN+rVV10 relaxation of the stack in our DFT code, 16 runs (168 atoms): 51 to 141 s each on 16 vCPUs (AMD EPYC, Intel Xeon)."]}